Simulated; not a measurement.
{"material": "amorphous SiO₂/largely crystalline HfO₂ with an oxide layer of 75% Ho and 25% Gd", "family": "dipole layers between amorphous silica and largely crystalline hafnia", "design": {"dopant": "Ho", "codopant": "Gd", "share": 25}, "added_cations_1e14_per_cm2": {"Gd": 1.81, "Ho": 5.44}, "method": "Learned potentials made this structure. NEP89 quenched the two films, and PET-MAD relaxed them, and then, with every mass set to 25 u, melted the middle of the stack at 5000 K, held it at 3200 K for 4.5 ps, cooled it to 1400 K in 9 ps and then to 100 K, and relaxed it. r²SCAN in VASP at 420 eV (PAW, Γ point, dipole correction) then relaxed it for up to 12 steps, towards 0.12 eV/Å. Atoms tagged 0 stayed where the potentials put them, and those tagged 2 moved as one body. A threshold shift is the vacuum step of a blank, which is the same stack with a layer of HfO₂, less this stack's. The learned potential is poor for open 4f shells, so it melted Y in place of Gd, and only the DFT relaxation tells the two apart. There Gd is trivalent, with its 4f electrons held in the core, so their levels are left out of the gap. The learned potential is poor for open 4f shells, so it melted Y in place of Ho, and only the DFT relaxation tells the two apart. There Ho is trivalent, with its 4f electrons held in the core, so their levels are left out of the gap. Our DFT code has no PAW file of Eu, Gd or Yb with 4f in the core, so VASP calculated these cells. The undoped ones are our DFT code's.", "check_against_measurements": "This method missed its check: for six elements, differences between mean shifts were 0.32 V off, where 0.25 was allowed and predicting no change gives 0.44. That supports a large change's direction, and not its size. The other quantities are unchecked. Measured with Gd alone, in other stacks: about −0.35 V from a cap of unknown dose, though +0.11 V without the gate's silicon overlayer (Caraveo-Frescas et al., Applied Physics Letters, 2012). No measured shift was compared for Ho.", "limits": "There is no silicon channel, gate metal or fixed charge, and the layer was put at the interface by hand. The potentials have no explicit long-range electrostatics. PET-MAD's energies favour large dipoles more than r²SCAN's do, so it probably exaggerates differences between layers. The slab's free faces can set its gap. The melt's height is fixed by an assumed volume for each oxide, which the added thickness mostly repeats.", "note": "This is one small glass. Its step scatters from glass to glass by 0.6 to 1.2 V, depending on the layer, so only the mean of many is a prediction. A state's shares are of its weight inside VASP's PAW spheres, and another division would give other shares.", "caution": "Some of these results are doubtful; see the notes after them.", "zero_of_the_shifts": "The blank only adds HfO₂ to HfO₂, which should shift nothing, yet its vacuum step lies 0.26 ± 0.05 V from that of the stack with no layer, for an unknown cause. So the zero of these shifts is unsure by about that much, and those from the blank were mostly more negative than the measured ones. This layer's mean shift is negative from the blank and positive from the stack with no layer, so the calculation doesn't show which way it moves a threshold.", "threshold_shift_of_all_cells_V": {"mean": -0.245, "standard_error": 0.076, "cells": 127, "mean_from_the_stack_with_no_layer": 0.015}, "r2SCAN": {"vacuum_step_hafnia_less_silica_eV": -0.802, "slab_gap_eV": 4.264, "highest_filled_state_shares": {"O": 0.91, "Si": 0.0, "Hf": 0.03, "Gd": 0.03, "Ho": 0.02}, "lowest_empty_state_shares": {"O": 0.15, "Si": 0.0, "Hf": 0.83, "Gd": 0.0, "Ho": 0.01}, "threshold_shift_V": -0.816, "largest_force_left_eV_per_angstrom": 0.084, "dopants": {"Gd": {"effective_coordination_number": 5.82, "oxygen_bond_angstrom": 2.329, "share_of_its_oxygens_on_Si": 0.45, "share_of_its_oxygens_on_Hf": 0.45}, "Ho": {"effective_coordination_number": 4.73, "oxygen_bond_angstrom": 2.21, "share_of_its_oxygens_on_Si": 0.44, "share_of_its_oxygens_on_Hf": 0.56}}, "Si_O_Si_bridges": 40, "oxygens_on_one_Si": 15, "O_O_bonds": 0}, "structure_from_the_learned_potentials": {"cell_angstrom": [10.5, 10.5, 30.0], "elements": "O O O O O O Si Si O Si Si O Si Si O O O Si O O O O O Si O Si O O O O O O Si O O Si Si Si O Si O O O O Si O O O Si O O Si Si Si O Si O O O Si O Si O O O Si O O O Si O O O Hf O Hf O O Hf O O O O O Hf Hf O O O O O O Hf O Hf O O O O Hf O O O O O O Hf Hf Hf Hf O O Hf O O O Hf Hf O O O Hf O O O Hf Hf Hf O Hf O O O Hf Hf O O Hf O O O O O Hf O Gd Ho O O Ho Ho O O Ho O O Ho Ho O Gd O O O O", "tags": "01001011010111000000111110000110010111011001010100001110001000111111111121122112221212221211211211112221111212112222212221212222212112111211211111111111111111111111", "positions_angstrom": [[6.141, 8.973, 7.709], [0.112, 4.2, 11.783], [9.391, 1.949, 9.468], [10.166, 5.298, 6.662], [1.276, 7.772, 10.171], [6.963, 2.756, 8.821], [8.331, 3.207, 9.593], [8.332, 7.985, 16.464], [1.742, 6.793, 5.89], [4.681, 8.696, 10.82], [8.683, 5.002, 7.269], [8.852, 0.315, 11.589], [10.357, 9.763, 15.272], [5.728, 1.811, 13.933], [5.403, 3.307, 6.863], [3.148, 7.397, 8.067], [1.824, 9.548, 8.392], [3.17, 6.574, 6.663], [3.683, 3.306, 8.841], [4.172, 9.455, 9.458], [6.298, 8.549, 10.865], [10.5, 10.465, 16.774], [1.957, 6.554, 12.29], [3.111, 3.918, 10.215], [4.067, 7.038, 10.565], [0.199, 6.823, 6.413], [8.494, 9.266, 6.985], [4.538, 7.1, 5.934], [6.724, 8.22, 5.413], [1.838, 3.322, 13.552], [4.164, 4.188, 14.743], [7.877, 6.436, 7.047], [0.592, 8.653, 8.979], [2.306, 2.834, 11.011], [10.077, 9.801, 9.462], [9.026, 0.404, 9.972], [2.297, 6.668, 10.75], [7.252, 7.396, 11.617], [7.638, 0.006, 9.223], [7.88, 3.536, 12.704], [6.378, 0.45, 13.444], [3.407, 5.007, 6.914], [8.854, 4.558, 8.842], [5.74, 1.879, 15.554], [5.357, 8.448, 6.352], [8.196, 4.984, 13.319], [4.016, 9.436, 6.694], [4.15, 1.905, 13.435], [8.147, 7.855, 6.203], [7.968, 3.675, 6.583], [6.979, 1.038, 6.875], [7.304, 10.127, 7.696], [3.218, 2.944, 14.276], [5.177, 5.694, 10.318], [8.817, 7.391, 11.47], [4.506, 4.257, 7.83], [0.11, 7.644, 7.815], [5.345, 5.358, 8.743], [6.767, 7.408, 13.172], [3.329, 9.028, 8.142], [9.567, 7.525, 5.435], [6.842, 2.643, 7.211], [7.865, 3.483, 11.096], [8.84, 2.406, 13.288], [4.115, 9.004, 12.275], [9.623, 1.092, 12.805], [4.404, 4.492, 11.058], [1.24, 9.131, 14.792], [6.568, 6.035, 10.967], [1.121, 3.026, 12.111], [2.256, 5.286, 9.904], [0.516, 1.532, 12.125], [10.274, 3.612, 24.585], [3.242, 9.353, 19.329], [10.092, 7.896, 20.305], [10.272, 10.302, 23.06], [5.023, 9.184, 22.772], [6.409, 3.222, 13.35], [5.031, 6.78, 20.488], [5.022, 6.462, 22.573], [5.023, 3.932, 22.763], [6.77, 3.613, 24.582], [1.529, 2.838, 18.935], [8.522, 9.187, 22.767], [5.05, 1.508, 20.434], [6.772, 5.051, 23.053], [10.275, 6.418, 24.525], [10.27, 1.169, 24.536], [6.702, 0.034, 20.864], [1.521, 9.182, 22.768], [0.488, 6.254, 14.652], [4.896, 5.447, 19.068], [1.522, 7.71, 24.156], [3.239, 0.077, 20.935], [3.175, 4.144, 19.317], [8.523, 3.937, 22.771], [7.881, 6.559, 15.909], [1.603, 8.229, 18.886], [9.563, 7.888, 17.584], [6.6, 9.423, 18.945], [5.03, 1.211, 22.576], [8.522, 6.465, 22.57], [3.269, 8.858, 24.587], [3.274, 7.909, 20.763], [3.206, 5.406, 20.944], [1.657, 0.268, 18.787], [4.653, 3.181, 16.626], [1.522, 2.463, 24.161], [8.547, 6.605, 20.494], [5.022, 7.711, 24.159], [8.69, 5.41, 18.907], [8.635, 2.704, 18.839], [10.274, 5.049, 23.053], [3.273, 6.416, 24.529], [1.527, 6.46, 22.571], [10.271, 8.86, 24.584], [3.272, 10.296, 23.058], [10.408, 9.445, 18.819], [6.772, 6.419, 24.528], [6.773, 8.86, 24.585], [8.523, 1.217, 22.576], [1.514, 1.47, 20.5], [1.524, 3.93, 22.767], [6.894, 7.83, 20.138], [3.274, 3.61, 24.584], [3.273, 5.048, 23.054], [8.522, 7.715, 24.155], [5.024, 2.465, 24.158], [3.275, 1.168, 24.528], [8.506, 1.378, 20.392], [1.518, 1.21, 22.578], [6.775, 5.404, 20.923], [7.059, 8.805, 17.082], [6.773, 10.303, 23.06], [10.209, 3.985, 19.228], [10.381, 0.039, 20.748], [4.76, 8.081, 18.685], [8.523, 2.464, 24.162], [0.014, 3.896, 17.148], [10.263, 5.354, 20.962], [6.777, 1.17, 24.536], [6.753, 2.546, 20.554], [3.311, 2.605, 20.713], [1.439, 6.824, 20.466], [9.035, 8.802, 15.237], [6.423, 5.575, 14.622], [5.613, 9.028, 13.9], [4.744, 7.256, 15.016], [2.359, 6.951, 16.496], [6.833, 4.126, 18.966], [10.091, 6.049, 12.718], [3.22, 4.449, 17.331], [10.266, 2.567, 20.747], [0.429, 6.064, 16.784], [2.844, 2.225, 15.73], [8.478, 10.315, 18.976], [2.356, 7.382, 14.393], [1.042, 2.001, 16.927], [4.867, 2.812, 18.653], [4.308, 6.455, 17.068], [4.938, 0.118, 18.898], [9.937, 0.407, 14.205], [1.396, 5.456, 19.01], [5.978, 4.669, 16.705]]}, "structure_after_r2SCAN": {"cell_angstrom": [10.5, 10.5, 30.0], "elements": "O O O O O O Si Si O Si Si O Si Si O O O Si O O O O O Si O Si O O O O O O Si O O Si Si Si O Si O O O O Si O O O Si O O Si Si Si O Si O O O Si O Si O O O Si O O O Si O O O Hf O Hf O O Hf O O O O O Hf Hf O O O O O O Hf O Hf O O O O Hf O O O O O O Hf Hf Hf Hf O O Hf O O O Hf Hf O O O Hf O O O Hf Hf Hf O Hf O O O Hf Hf O O Hf O O O O O Hf O Gd Ho O O Ho Ho O O Ho O O Ho Ho O Gd O O O O", "tags": "01001011010111000000111110000110010111011001010100001110001000111111111121122112221212221211211211112221111212112222212221212222212112111211211111111111111111111111", "positions_angstrom": [[6.141, 8.973, 7.709], [-0.015, 4.192, 11.677], [9.391, 1.949, 9.468], [10.166, 5.298, 6.662], [1.275, 7.776, 10.169], [6.963, 2.756, 8.821], [8.322, 3.211, 9.612], [8.027, 8.028, 16.556], [1.742, 6.793, 5.89], [4.676, 8.697, 10.812], [8.683, 5.002, 7.269], [8.797, 0.33, 11.574], [10.013, 9.814, 15.367], [5.513, 1.879, 14.004], [5.403, 3.307, 6.863], [3.148, 7.397, 8.067], [1.824, 9.548, 8.392], [3.17, 6.574, 6.663], [3.683, 3.306, 8.841], [4.172, 9.455, 9.458], [6.289, 8.512, 10.837], [10.159, 10.611, 16.816], [1.89, 6.58, 12.331], [3.071, 3.904, 10.209], [4.037, 7.034, 10.588], [0.199, 6.823, 6.413], [8.494, 9.266, 6.985], [4.538, 7.1, 5.934], [6.724, 8.22, 5.413], [1.702, 3.48, 13.476], [3.951, 4.297, 14.794], [7.877, 6.436, 7.047], [0.592, 8.653, 8.979], [2.217, 2.828, 10.97], [10.077, 9.801, 9.462], [9.021, 0.406, 9.967], [2.261, 6.669, 10.794], [7.197, 7.37, 11.654], [7.638, 0.006, 9.223], [7.743, 3.538, 12.714], [6.155, 0.496, 13.574], [3.407, 5.007, 6.914], [8.854, 4.558, 8.842], [5.46, 2.029, 15.62], [5.357, 8.448, 6.352], [8.081, 4.99, 13.319], [4.016, 9.436, 6.694], [3.951, 2.016, 13.472], [8.147, 7.855, 6.203], [7.968, 3.675, 6.583], [6.979, 1.038, 6.875], [7.304, 10.127, 7.696], [3.008, 3.059, 14.298], [5.142, 5.683, 10.324], [8.768, 7.37, 11.554], [4.506, 4.257, 7.83], [0.11, 7.644, 7.815], [5.345, 5.358, 8.743], [6.634, 7.407, 13.182], [3.329, 9.028, 8.142], [9.567, 7.525, 5.435], [6.842, 2.643, 7.211], [7.782, 3.458, 11.101], [8.72, 2.418, 13.295], [4.117, 9.061, 12.25], [9.52, 1.113, 12.81], [4.366, 4.475, 11.056], [0.856, 9.044, 14.98], [6.525, 6.008, 10.997], [1.022, 3.052, 12.054], [2.232, 5.292, 9.935], [0.441, 1.557, 12.192], [9.852, 3.77, 24.606], [2.847, 9.467, 19.396], [9.674, 8.02, 20.318], [9.85, 10.46, 23.08], [4.6, 9.342, 22.793], [6.272, 3.24, 13.38], [4.636, 6.909, 20.533], [4.599, 6.62, 22.594], [4.601, 4.091, 22.784], [6.348, 3.771, 24.603], [1.144, 2.962, 18.969], [8.1, 9.346, 22.787], [4.644, 1.635, 20.465], [6.35, 5.209, 23.074], [9.852, 6.576, 24.545], [9.848, 1.327, 24.557], [6.299, 0.167, 20.895], [1.099, 9.341, 22.788], [0.323, 6.242, 14.661], [4.505, 5.547, 19.147], [1.099, 7.868, 24.177], [2.826, 0.216, 20.972], [2.777, 4.275, 19.344], [8.101, 4.096, 22.791], [7.68, 6.586, 15.959], [1.213, 8.356, 18.956], [9.316, 7.979, 17.597], [6.215, 9.533, 19.032], [4.608, 1.37, 22.596], [8.1, 6.623, 22.591], [2.847, 9.016, 24.607], [2.874, 8.033, 20.812], [2.769, 5.538, 20.968], [1.268, 0.392, 18.836], [4.342, 3.297, 16.702], [1.1, 2.622, 24.182], [8.147, 6.727, 20.537], [4.599, 7.87, 24.18], [8.275, 5.525, 18.958], [8.23, 2.829, 18.867], [9.852, 5.207, 23.074], [2.85, 6.574, 24.549], [1.104, 6.618, 22.591], [9.848, 9.018, 24.604], [2.85, 10.455, 23.079], [10.031, 9.568, 18.872], [6.349, 6.577, 24.548], [6.35, 9.019, 24.606], [8.101, 1.375, 22.596], [1.113, 1.606, 20.533], [1.102, 4.088, 22.787], [6.502, 7.958, 20.224], [2.851, 3.768, 24.604], [2.851, 5.206, 23.074], [8.099, 7.873, 24.176], [4.602, 2.623, 24.178], [2.852, 1.326, 24.548], [8.108, 1.509, 20.414], [1.096, 1.368, 22.599], [6.372, 5.538, 20.961], [6.713, 8.716, 17.246], [6.35, 10.461, 23.081], [9.798, 4.115, 19.233], [9.977, 0.181, 20.781], [4.387, 8.203, 18.784], [8.1, 2.622, 24.183], [-0.322, 4.005, 17.177], [9.86, 5.49, 20.986], [6.354, 1.328, 24.556], [6.352, 2.662, 20.588], [2.91, 2.74, 20.735], [1.034, 6.942, 20.494], [8.598, 8.974, 15.342], [6.24, 5.577, 14.656], [5.502, 9.017, 13.919], [4.531, 7.355, 15.014], [2.121, 7.027, 16.541], [6.447, 4.243, 19.045], [9.999, 5.982, 12.724], [2.887, 4.55, 17.356], [9.862, 2.702, 20.748], [0.184, 6.15, 16.792], [2.54, 2.356, 15.738], [8.086, 10.421, 19.018], [2.116, 7.442, 14.465], [0.74, 2.134, 16.981], [4.482, 2.91, 18.706], [4.108, 6.595, 17.111], [4.545, 0.22, 18.955], [9.764, 0.385, 14.189], [1.0, 5.577, 19.029], [5.678, 4.759, 16.808]]}, "notes_on_the_results": {"known_limit": "Where our DFT code holds a lanthanide's 4f shell in the core, it uses pslibrary's PAW files with an added f projector. That projector was set by agreement with VASP, so a repeat in VASP isn't wholly independent. "}, "run_times": ["melt and quench of 2 cells with the learned potential PET-MAD, 64 runs (164 atoms): 2,476 to 5,236 s each on 4 vCPUs (AMD EPYC, Intel Xeon).", "r²SCAN relaxation in VASP, 128 runs (164 atoms): 1,748 to 6,874 s each on 16 vCPUs (AMD EPYC, Intel Xeon).", "HSE06 single point in VASP, 4 runs (164 atoms): 1,313 to 2,103 s each on 16 vCPUs (AMD EPYC, Intel Xeon)."]}